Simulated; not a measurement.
{"material": "amorphous In₃₁Sn₃₁Si₂₈Mg₁₀ oxide", "family": "amorphous oxide semiconductors", "design": {"base": "In", "second": "Si", "second_percent": 28, "third": "Mg", "third_percent": 10, "fourth": "Sn", "fourth_percent": 31}, "nominal_atomic_percent": {"In": 11.29, "Mg": 3.64, "O": 63.57, "Si": 10.2, "Sn": 11.29}, "method": "One cell of this glass, which learned potentials quenched from the melt and DFT then relaxed. One cell's values scatter about the glass's. Springs kept the hot anions from pairing. So fast a quench leaves more disorder than a real glass has, and the composition may really crystallise or unmix. VASP then calculated the cells in r²SCAN+rVV10 at one k-point, without spin. A cell counts as relaxed if no force is over 0.15 eV/Å. A learned potential proposes how the ions follow a strain or a field, and directions in which it slides are pinned. That can leave one cell's modulus a fifth too high. The moduli are Voigt's averages, an upper bound. Neighbours are counted within 1.32 times the cation's usual distance to its three nearest anions, and their means are over the cations. The mean bond length averages each kind of bond's median. The formation energy is from the elements' crystals and molecules, whose runs had their own cutoff and k-meshes, with no correction. The electrons' responses are plain r²SCAN's. The spectrum is of independent electrons on a finer mesh, with the empty bands raised by HSE06's shift. Tauc's line is fitted where α is 30,000 to 200,000 per cm, and no gap is given where it ends well below the cells' lowest transitions. The index is at 633 nm, from ε∞ in a finite field, with that spectrum's dispersion.", "check_against_measurements": {"summary": "Against measurements on dense films and bulk glasses of oxides and oxynitrides, this method's mean error, and its root-mean-square error in a change, were: density 1% low and 5% (45 cases); Young's modulus 18% low and 21% (29 cases); index 1% high and 3% (34 cases); dielectric constant κ 3% low and 37% (76 cases); Tauc gap 13% low and 23% (31 cases, and 1 with no value). Over amorphous materials of all sorts, they were 1% high and 2% for 50 bond lengths, and 1% high and 13% for 53 coordination numbers. No formation energy or thermal conductivity was compared.", "properties": {"density": {"bar": "met", "least_change_taken_as_resolved": "12%"}, "Young's modulus": {"bar": "missed, with an error in a change of 21% (23% among films), against a bar of 11% and 64% for predicting no change", "least_change_taken_as_resolved": "26%"}, "refractive index": {"bar": "missed, with an error in a change of 4.1% among films, against a bar of 3.5% and 19% for predicting no change", "least_change_taken_as_resolved": "7%"}, "dielectric constant κ": {"bar": "missed, with an error in a change of 37% (45% among films), against a bar of 15% and 90% for predicting no change", "least_change_taken_as_resolved": "57%"}, "mean bond length": {"bar": "missed, with an error in a change of 2.7% among films, against a bar of 2% and 22% for predicting no change", "least_change_taken_as_resolved": "4%"}, "mean coordination number": {"bar": "missed, with an error in a change of 13% (15% among films), against a bar of 10% and 69% for predicting no change", "least_change_taken_as_resolved": "17%"}}}, "atoms_in_the_cell": {"In": 10, "Mg": 3, "O": 62, "Si": 10, "Sn": 12}, "density_g_per_cm3": 5.303, "youngs_modulus_gpa": 100.35, "mean_coordination": 5.171, "mean_bond_length_angstrom": 1.999, "formation_energy_ev_per_atom": -2.193, "bulk_modulus_gpa": 93.75, "shear_modulus_gpa": 37.965, "failures": [], "structure_from_the_learned_potential": {"cubic_cell_side_angstrom": 10.735, "positions_angstrom": {"In": [[3.562, 7.672, 2.432], [0.163, 5.039, 6.756], [8.468, 0.004, 2.717], [7.225, 7.131, 8.57], [5.501, 6.826, 4.798], [9.633, 5.348, 10.149], [2.996, 10.629, 5.747], [2.093, 5.657, 9.721], [0.415, 2.615, 4.216], [2.79, 4.836, 4.188]], "Mg": [[3.366, 8.049, 8.323], [6.272, 1.384, 7.722], [3.828, 1.448, 2.971]], "O": [[8.41, 0.693, 7.721], [10.372, 3.484, 0.886], [0.445, 4.783, 8.766], [0.827, 7.207, 6.41], [3.103, 6.033, 7.913], [7.521, 8.478, 10.335], [4.15, 3.249, 3.518], [3.339, 7.081, 0.376], [3.461, 1.718, 9.45], [5.913, 2.844, 9.301], [1.867, 1.183, 7.254], [4.847, 8.391, 3.772], [7.587, 5.083, 9.366], [2.351, 3.703, 0.317], [10.42, 9.993, 9.249], [10.201, 2.469, 6.345], [4.241, 5.342, 5.681], [2.068, 8.986, 1.85], [8.913, 0.64, 4.842], [5.166, 7.432, 9.174], [4.287, 1.354, 1.065], [1.967, 1.118, 3.873], [6.688, 4.185, 3.607], [9.393, 6.778, 8.568], [4.357, 5.062, 10.069], [6.205, 0.07, 9.266], [9.141, 3.331, 3.998], [3.112, 9.626, 9.666], [1.59, 9.372, 4.668], [6.47, 1.666, 5.637], [1.409, 7.822, 9.056], [0.788, 5.704, 0.681], [10.549, 9.993, 6.694], [10.378, 8.183, 0.435], [7.547, 6.57, 4.128], [1.394, 3.958, 2.789], [9.165, 8.037, 5.704], [8.223, 8.945, 7.934], [6.629, 0.675, 3.145], [5.94, 6.852, 0.893], [10.06, 6.201, 3.424], [4.497, 5.67, 3.002], [7.537, 3.182, 7.402], [2.355, 6.927, 4.226], [8.619, 0.474, 0.504], [1.381, 4.054, 5.447], [4.348, 0.921, 7.148], [7.727, 8.589, 2.146], [6.621, 9.814, 5.45], [10.022, 9.334, 3.059], [10.316, 1.229, 2.576], [3.08, 8.587, 6.452], [6.878, 6.924, 6.484], [5.593, 3.806, 1.313], [4.473, 0.346, 4.41], [10.429, 2.084, 9.35], [8.615, 5.874, 1.25], [5.38, 9.384, 1.012], [1.15, 0.267, 0.794], [3.417, 3.455, 7.485], [5.611, 4.944, 7.749], [9.01, 5.327, 5.987]], "Si": [[1.09, 4.198, 1.235], [8.261, 6.704, 5.61], [6.627, 8.354, 0.971], [1.931, 7.937, 5.42], [5.274, 4.199, 2.823], [6.71, 4.026, 8.504], [4.776, 6.568, 10.509], [6.076, 0.389, 4.631], [4.083, 4.935, 7.243], [3.253, 1.877, 7.846]], "Sn": [[4.346, 3.118, 10.699], [8.288, 2.51, 5.645], [8.492, 9.894, 6.133], [10.36, 1.513, 0.484], [10.575, 1.008, 7.748], [9.585, 7.589, 2.098], [0.994, 10.353, 2.905], [1.309, 9.155, 10.622], [4.587, 10.683, 10.432], [10.482, 8.287, 7.888], [8.454, 5.001, 3.103], [8.178, 10.239, 9.502]]}}, "structure_relaxed_by_dft": {"cubic_cell_side_angstrom": 10.705, "positions_angstrom": {"In": [[3.569, 7.66, 2.407], [0.146, 4.989, 6.752], [8.443, 0.001, 2.702], [7.206, 7.105, 8.544], [5.468, 6.853, 4.805], [9.593, 5.309, 10.123], [2.981, 10.598, 5.734], [2.074, 5.658, 9.702], [0.423, 2.597, 4.219], [2.784, 4.825, 4.173]], "Mg": [[3.36, 8.029, 8.293], [6.265, 1.376, 7.699], [3.809, 1.448, 2.971]], "O": [[8.386, 0.694, 7.709], [10.32, 3.491, 0.893], [0.443, 4.748, 8.758], [0.826, 7.168, 6.386], [3.089, 6.022, 7.897], [7.492, 8.449, 10.304], [4.141, 3.242, 3.522], [3.324, 7.052, 0.365], [3.443, 1.711, 9.439], [5.891, 2.822, 9.282], [1.857, 1.177, 7.236], [4.831, 8.406, 3.753], [7.559, 5.061, 9.359], [2.338, 3.701, 0.325], [10.401, 9.974, 9.216], [10.162, 2.489, 6.342], [4.227, 5.339, 5.666], [2.058, 8.956, 1.831], [8.895, 0.657, 4.829], [5.153, 7.413, 9.14], [4.28, 1.346, 1.077], [1.965, 1.112, 3.868], [6.695, 4.143, 3.63], [9.371, 6.739, 8.533], [4.352, 5.034, 10.037], [6.191, 0.068, 9.246], [9.137, 3.319, 3.964], [3.102, 9.598, 9.628], [1.581, 9.344, 4.649], [6.452, 1.66, 5.623], [1.406, 7.799, 9.029], [0.769, 5.71, 0.695], [10.531, 9.97, 6.663], [10.33, 8.198, 0.422], [7.513, 6.561, 4.099], [1.392, 3.938, 2.79], [9.15, 8.007, 5.684], [8.207, 8.915, 7.908], [6.609, 0.682, 3.125], [5.924, 6.822, 0.891], [10.05, 6.181, 3.411], [4.515, 5.662, 3.0], [7.524, 3.174, 7.385], [2.341, 6.905, 4.183], [8.6, 0.48, 0.498], [1.388, 4.035, 5.445], [4.34, 0.908, 7.141], [7.704, 8.573, 2.141], [6.61, 9.778, 5.427], [9.993, 9.303, 3.062], [10.292, 1.225, 2.57], [3.08, 8.548, 6.421], [6.857, 6.917, 6.465], [5.603, 3.782, 1.324], [4.453, 0.352, 4.407], [10.415, 2.095, 9.331], [8.575, 5.857, 1.241], [5.337, 9.34, 1.007], [1.164, 0.285, 0.778], [3.404, 3.445, 7.471], [5.6, 4.93, 7.725], [8.969, 5.289, 5.946]], "Si": [[1.076, 4.201, 1.242], [8.234, 6.682, 5.58], [6.601, 8.326, 0.973], [1.922, 7.905, 5.392], [5.28, 4.185, 2.837], [6.688, 4.006, 8.488], [4.767, 6.541, 10.472], [6.054, 0.384, 4.611], [4.067, 4.922, 7.224], [3.242, 1.868, 7.834]], "Sn": [[4.335, 3.108, 10.686], [8.255, 2.533, 5.608], [8.481, 9.867, 6.105], [10.337, 1.523, 0.49], [10.538, 1.015, 7.727], [9.565, 7.565, 2.084], [0.993, 10.319, 2.894], [1.3, 9.147, 10.582], [4.569, 10.655, 10.402], [10.456, 8.253, 7.853], [8.439, 4.992, 3.094], [8.161, 10.204, 9.479]]}}, "run_times": ["melt and quench on the learned potential PET-MAD-S 1.6 (with VASP's single points, to correct its pressure), 6 runs (96 to 104 atoms): 3,908 to 8,486 s each on 16 vCPUs (AMD EPYC).", "r²SCAN+rVV10 relaxation in VASP, 6 runs (96 to 104 atoms): 456 to 3,517 s each on 16 vCPUs (AMD EPYC, Intel Xeon).", "r²SCAN response to a field in VASP, 4 runs (96 to 104 atoms): 1,126 to 2,889 s each on 16 vCPUs (AMD EPYC, Intel Xeon).", "r²SCAN+rVV10 force constants in VASP, 4 runs (96 to 104 atoms): 705 to 1,386 s each on 16 vCPUs (AMD EPYC).", "r²SCAN+rVV10 elastic constants in VASP, 6 runs (96 to 104 atoms): 1,229 to 2,309 s each on 16 vCPUs (AMD EPYC).", "HSE06 levels in VASP, 4 runs (96 to 104 atoms): 170 to 356 s each on 16 vCPUs (AMD EPYC, Intel Xeon).", "r²SCAN optical spectrum in VASP, 4 runs (96 to 104 atoms): 811 to 1,772 s each on 16 vCPUs (AMD EPYC, Intel Xeon)."]}